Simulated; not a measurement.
{"formula": "MnPd6Ge", "space_group": "P4/mmm", "property": "Bader charges", "method": {"name": "r²SCAN, with Bader's analysis of the density", "program": "our DFT code", "known_error": "In our tests on over 100 crystals, our DFT code's and VASP's mean charges of an element differed by 0.01 e in the median, and by about 0.3 e at most, in perchlorates, where our DFT code's match a calculation with all the electrons."}, "notes": ["Sites are numbered by element in the order of the structure's list, and are given only where an element's atoms differ by 0.05 e or more.", "A Bader charge is not an oxidation state: in a salt it's usually smaller, and in an alloy it also counts how the atoms share the space.", "Our own script averages the atoms' charges, and gives any maximum of the density on a bond between two like atoms of a non-metal or metalloid to those atoms.", "Electrons between the atoms, as in an electride, count as an atom's unless the density has a maximum there.", "The remaining notes are on the crystal's structure and ground state.", "r²SCAN can give a metal moments that are too large, or that the real one lacks, and can choose the wrong order."], "values": {"mean_charges_e": {"Mn": 0.97, "Pd": -0.24, "Ge": 0.49}, "charges_of_unlike_sites_e": {"Pd1": -0.32, "Pd2": -0.15, "Pd3": -0.25}, "mean_basin_volumes_Å3": {"Mn": 10.9, "Pd": 15.7, "Ge": 13.4}}, "structure": {"cell": {"a": 3.929, "c": 7.679}, "sites": [["Mn", "1a", 0, 0, 0], ["Pd", "1c", 0.5, 0.5, 0], ["Pd", "1d", 0.5, 0.5, 0.5], ["Pd", "4i", 0, 0.5, 0.2537], ["Ge", "1b", 0, 0, 0.5]], "relaxed_in": "r²SCAN", "starting_structure": "a calculated one from the Alexandria database"}, "ground_state": {"method": "r²SCAN", "program": "our DFT code", "energy_above_hull_meV_per_atom": 56, "magnetic_order": "ferromagnetic"}, "run_times": {"this_property": ["Our DFT code, r²SCAN single point with Bader charges (8 atoms, 784 k-points, spin-polarised): 89 s on 4 vCPUs (AMD EPYC)."]}}